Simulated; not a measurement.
{"formula": "YCo2", "space_group": "Fd-3m", "property": "surface energy and work function", "of": {"face": "(1 1 0)", "terminations": ["half a plane of Co, with YCo at 1.27 Å beneath it as cut", "half a plane of Co, with YCo at 1.27 Å beneath it as cut"]}, "method": {"name": "r²SCAN on a slab", "program": "dft", "known_error": "In our r²SCAN tests on four faces of Fe and Ni, work functions were 0.25 to 1.0 eV too low, and Fe's mean surface energy matched measurement; other magnets' are untested."}, "notes": ["The slab was started in the crystal's magnetic order, and no other was tried at the face.", "The surface stress is rough: in our test on one face of a metal, it went from 0.8 to 1.9 N/m with the mesh and the thickness.", "The moments are sizes, for each element's outermost atoms, however deep those lie. Each is within a sphere whose radius is about 0.4 of its atom's shortest bond, so a change in that bond at the face changes the value by that alone.", "The cut leaves half of one plane on each side, and a face that ends in a whole plane can have very different values.", "The cut breaks 38.5 Y–Co (2.97 Å), 16.5 Co–Co (2.54 Å) and 5.5 Y–Y (3.11 Å) bonds per nm², for the two new faces together.", "The slab's two sides end in the same planes, but their atoms may lie differently, so its energy and stress are their means, and any pair of numbers has one for each.", "The slab is bare and stoichiometric. A learned potential (PET-OMat) chose its cut and starting positions, from which r²SCAN relaxed it, with its middle held. A reconstruction may have been missed, and no other thickness was tried.", "The remaining notes are on the crystal's structure and ground state.", "r²SCAN puts the magnetic metals Cr, Fe and Co too low in energy beside many of their compounds, so one that has been made can seem unstable, most of all where that element is among its competing phases.", "r²SCAN can give a metal moments that are too large, or that the real one lacks, and can choose the wrong order."], "structure": {"origin_choice": 2, "cell": {"a": 7.174}, "sites": [["Y", "8a", 0.125, 0.125, 0.125], ["Co", "16d", 0.5, 0.5, 0.5]], "relaxed_in": "r²SCAN", "starting_structure": "a measured one from the Crystallography Open Database", "slab": {"atoms": 60, "thickness_A": 12.7, "surface_cell": {"a": 5.07, "b": 14.35, "gamma": 90.0}}}, "values": {"mean_surface_energy_J_per_m2": 1.58, "work_function_eV": [3.61, 3.49], "mean_tensile_surface_stress_averaged_over_directions_N_per_m": 1.5, "outer_atoms_move_out_from_slab_middle_A": [{"Co": -0.32}, {"Co": -0.23}], "moment_within_spheres_of_topmost_atoms_μB": [{"Co": 1.92, "Y": 0.23}, {"Co": 1.93, "Y": 0.24}], "their_moment_within_spheres_in_the_crystal_μB": [{"Co": 1.47, "Y": 0.33}, {"Co": 1.47, "Y": 0.33}]}, "ground_state": {"method": "r²SCAN", "program": "dft", "energy_above_hull_meV_per_atom": 51, "magnetic_order": "ferromagnetic"}, "notes_on_the_results": {"notes": ["Another cut of this face gives 1.63 J/m², as the mean of its two sides.", "Another cut of this face gives 1.56 J/m²."]}, "run_times": {"this_property": ["The learned potential PET-OMat, first guess at the structure, which DFT may not use (6 atoms): 10 s on 4 vCPUs (AMD EPYC).", "The learned potential PET-OMat, screening and relaxations of candidate slabs, 3 runs (at most 96 atoms): from 30 s (1 face) to 2.9 min (7 faces) on 16 vCPUs (Intel Xeon), summing to 4.5 min.", "r²SCAN relaxation in a fixed cell, 8 runs (spin-polarised, cell with vacuum): from 30 s (18 atoms, 64 k-points, 5 steps) to 7.6 min (60 atoms, 24 k-points, 6 steps) on 16 vCPUs (AMD EPYC), summing to 24 min.", "r²SCAN single point, 12 runs (spin-polarised): from 33 s (18 atoms, 121 k-points, cell with vacuum) to 7.3 min (60 atoms, 44 k-points, cell with vacuum) on 16 vCPUs (AMD EPYC), summing to 29 min.", "r²SCAN single point, 3 runs (6 atoms, spin-polarised): from 76 s (1,936 k-points) to 2.9 min (2,288 k-points) on 4 vCPUs (AMD EPYC), summing to 5.7 min.", "Together these used 16 vCPU-hours.", "These runs were for 8 cuts of its faces together."]}}